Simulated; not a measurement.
{"subject": "Diffusion of one Ru adatom on one layer of pseudomorphic Ru on W(110)", "series": ["Adatoms on one layer of pseudomorphic Ru on W(110), in which the adatom changes", "Ru adatoms on W(110), with a pseudomorphic cap beneath them, in which the cap changes"], "substrate": "The cell has Ru₁₆W₄₈ and one adatom, in 10.93 × 10.93 Å at 109°, and is 22.2 Å high. It was cut from the bcc crystal (a = 3.154 Å in PBEsol), with close-packed rows along x, and its lowest 32 atoms are held. The added element's arrangement is a chosen model, begun on the sites that continue the metal's own stacking, and wasn't compared with others, such as mixed, clustered or misfitted ones. The clean slab was relaxed in each semilocal method, also from one random shake, after which it distorted by up to 0.23 Å in PBEsol (which lowers the cell by 0.62 eV) and by up to 0.24 Å in RPBE (which lowers the cell by 0.57 eV). Each method keeps its own lowest structure, and the others' began from r²SCAN+rVV10's. The lowest site's slab was also relaxed without its adatom. That found nothing lower in PBEsol and RPBE. It ended under that clean slab, by 2.40 eV in r²SCAN+rVV10 (with atoms moved by up to 0.7 Å). So there adsorption energies count from that reconstructed layer, which this cell's size may select, and whose arrangement the site may or may not share. The clean surface's other values, the changes from it and the names of places are of the first structure. No other reconstruction was tried, whatever the real face does.", "method": {"PBEsol": "Plane-wave PAW in the DFT code, with a cutoff of 420 eV (the middle of a smooth one), 3 × 3 k-points centred on Γ, Gaussian smearing of 0.15 eV extrapolated to zero, and a dipole correction. Sites and saddles were run without spin, unless a test of each found a lower magnetic state. Each site and saddle is converged to 0.03 eV/Å on DFT's own forces, and each saddle's DFT curvature along its path is negative or nearly zero, unless a doubt says otherwise. Forces had an SCF tolerance of 1e-6 eV an atom, which is looser than the default. Each energy had the default, and the program's search for lower electronic states. In a magnetic slab that search keeps the order of the slab's moments.", "r²SCAN+rVV10": "Converged in the same way at its own lattice constant (+0.2%), with a cutoff of 450 eV. PBEsol's points didn't give its barriers, so it had a search of its own, from those paths.", "RPBE": "Converged in the same way at its own lattice constant (+1.4%), with a cutoff of 420 eV. PBEsol's points didn't give its barriers, so it had a search of its own, from those paths.", "search": "The learned potential PET-MAD-S v1.6.0, corrected to this case's 467 PBEsol points, proposed the structures. From 15 unlike places it found 16 sites and traced 66 paths between sites, and 9 exchanges with one surface atom, of which DFT followed the lowest if it came within about 0.6 eV of the hops. Every energy here is DFT's, but which sites a saddle joins, and the stability of each point in other directions, rest on that corrected potential.", "left_out": "The energies have no zero-point or thermal part, and no spin–orbit coupling. The cell is neutral, and the surface has no defects but those named."}, "known_errors": ["No measurement on a strained, capped, alloyed or partly covered metal was compared. Against 87 measured barriers on flat faces, mostly of metals, r²SCAN+rVV10's median error is 26% (0.08 eV), more often too high than too low, which misses our mark of 20%. Between cases that share an adatom or a substrate and differ by over 0.1 eV, it has the right order in 169 of 186 pairs, with a mean error of 47% of the mean difference. The measurements have errors too, and those of different laboratories sometimes differ severalfold. On the 67 that all three have, the median errors are 25% in r²SCAN+rVV10, 26% in PBEsol and 19% in RPBE.", "Against 26 measured adsorption energies of metal atoms, nearly all on metals, r²SCAN+rVV10's median error is 26% (0.53 eV; always guessing the measured median gives 15%), and it binds too strongly in 21. That misses our mark of 10%.", "A harder search from other starts, begun on another potential, was made for 24 random cases of this sort. It changed none of 31 barriers by over 0.03 eV, and 2 more had a value in only one of the searches. Rearranged structures are only met by chance, and it met one over 0.1 eV below the usual search's lowest in 1 of those cases. In one its lowest site was 1.6 eV (20%) higher.", "In 15 random cases on flat metals, two more layers with a finer k-mesh and more vacuum changed barriers by a mean of 0.01 eV (2% of their mean size) and at most 0.03 eV, and adsorption energies by a mean of 0.04 eV (1% or less of their mean size) and at most 0.14 eV. In 1 case the larger cell gave no barrier. In one more the two cells' lowest sites were unlike structures, 2.8 eV apart.", "In 11 random cases on flat metals, a wider cell changed barriers by a mean of 0.01 eV (3% of their mean size) and at most 0.07 eV, and adsorption energies by a mean of 0.04 eV (1% of their mean size) and at most 0.11 eV. In one more the two cells' lowest sites were unlike structures, 1.1 eV apart."], "meanings": "An adsorption energy is from the clean slab and the free atom, and is negative where the atom binds. A barrier for hopping is the highest saddle on the lowest route that was found from the adatom's lowest site to a copy of it, less that site's energy. A structure counts as rearranged, and not as a site, if an atom of the slab has left its place, or if the adatom lies over 2 Å below where it would touch the slab from above (by covalent radii). In an exchange the adatom takes a surface atom's place, and that atom becomes the adatom. Its barrier also counts from the lowest site.", "doubts": ["Some of these results are doubtful; see the notes after them."], "energies_eV": {"barrier for hopping, in the easiest direction": {"PBEsol": 0.395, "r²SCAN+rVV10": 0.568, "RPBE": 0.561}, "barrier for exchange with a surface atom": {"PBEsol": 0.152, "r²SCAN+rVV10": 0.25, "RPBE": 0.336}, "adsorption energy": {"PBEsol": -6.4, "r²SCAN+rVV10": -5.379, "RPBE": -4.827}}, "agreement_between_methods": ["The barrier for hopping spans 0.173 eV among these 3 methods, or 34% of their mean size.", "The adsorption energy spans 1.573 eV among these 3 methods, or 28% of their mean size.", "The separate search in r²SCAN+rVV10 found the directions unlike, with a barrier of 1.181 eV in any but the easiest.", "Of the easiest hop and exchange, exchange is lower in PBEsol, r²SCAN+rVV10 and RPBE.", "They agree on the sign of each energy that more than one of them gives."], "routes_in_PBEsol": {"barrier for hopping, in the easiest direction": "Routes of this height span the whole plane. On the corrected potential one of them has 11 moves, of 1.5, 1.0, 1.5, 0.5, 1.5, 0.8, 0.8, 1.8, 0.5, 1.8 and 1.5 Å, and advances by (-3.6, -5.2) Å.", "barrier for exchange with a surface atom": "On the corrected potential the Ru atom that is pushed out ends 2.7 Å from where the adatom was, along [001]."}, "sites_and_saddles_in_PBEsol": {"lowest site": {"nearest_neighbours_A": "1 Ru at 2.36, 1 Ru at 2.37, 1 Ru at 2.44, 1 Ru at 2.64", "height_over_the_clean_slab's_outermost_atom_A": 1.24, "most_displaced_atom_of_the_slab": "Ru, by 0.78 Å", "adatom's_Bader_charge_e": -0.13, "adatom's_Hirshfeld_moment_muB": 0.0, "change_in_the_work_function_eV": 0.0, "atoms_around_the_adatom_A": "Ru 0.00 0.00 0.00; Ru -1.67 -1.24 -1.11; Ru 1.69 -1.19 -1.17; Ru 1.24 1.71 -1.22; Ru -1.54 1.78 -1.20; W 0.51 -0.05 -3.17; Ru 0.01 -3.37 -1.25; W -2.23 -0.04 -3.22; W -0.34 2.51 -3.28"}, "saddle of the hop": {"energy_over_the_lowest_site_eV": 0.395, "nearest_neighbours_A": "1 Ru at 2.36, 1 Ru at 2.38, 1 W at 2.48, 1 Ru at 2.57, 1 W at 2.76, 1 W at 2.93", "height_over_the_clean_slab's_outermost_atom_A": 0.1, "most_displaced_atom_of_the_slab": "Ru, by 1.32 Å, with its neighbours 1 Ru at 2.34, 1 Ru at 2.38, 1 Ru at 2.46, 1 W at 2.58, 1 W at 2.67 Å", "adatom's_Bader_charge_e": -0.3, "adatom's_Hirshfeld_moment_muB": 0.0, "change_in_the_work_function_eV": 0.28, "adatom's_rough_share_of_the_motion_along_the_path": 0.43, "atoms_around_the_adatom_A": "Ru 0.00 0.00 0.00; Ru 2.26 0.65 0.08; Ru -2.35 -0.37 0.13; W 0.41 1.26 -2.09; Ru -0.40 -2.54 -0.05; W 1.20 -1.37 -2.07; W -1.52 -1.39 -2.09; Ru 1.05 3.00 -0.09; Ru -1.74 2.73 -0.14; Ru 2.37 -2.34 -0.08; W -2.38 1.19 -2.04; W 3.14 1.15 -2.16; Ru -3.24 -2.65 0.01"}, "saddle of the exchange": {"energy_over_the_lowest_site_eV": 0.152, "nearest_neighbours_A": "1 Ru at 2.26, 1 Ru at 2.40, 1 Ru at 2.52, 1 Ru at 2.62, 1 W at 2.63, 1 W at 2.66", "height_over_the_clean_slab's_outermost_atom_A": 0.25, "most_displaced_atom_of_the_slab": "Ru, by 1.29 Å, with its neighbours 1 Ru at 2.26, 1 Ru at 2.41, 1 Ru at 2.52, 1 Ru at 2.62, 1 W at 2.62, 1 W at 2.67 Å", "adatom's_Bader_charge_e": -0.25, "adatom's_Hirshfeld_moment_muB": 0.0, "change_in_the_work_function_eV": 0.25, "adatom's_rough_share_of_the_motion_along_the_path": 0.21, "atoms_around_the_adatom_A": "Ru 0.00 0.00 0.00; Ru 1.30 1.84 0.00; Ru -2.40 0.12 -0.03; Ru -0.83 -2.37 -0.25; Ru 1.99 -1.70 -0.20; W 0.66 -1.13 -2.28; W -0.16 1.49 -2.20; W -2.06 -1.15 -2.24; Ru -1.88 2.71 -0.29; Ru 3.56 0.53 -0.20; W 2.58 1.59 -2.28; W -2.90 1.43 -2.23; Ru 0.38 4.06 -0.04; Ru -3.55 -2.21 -0.24"}, "other site 1": {"energy_over_the_lowest_site_eV": 0.0, "nearest_neighbours_A": "1 Ru at 2.36, 1 Ru at 2.37, 1 Ru at 2.44, 1 Ru at 2.64", "height_over_the_clean_slab's_outermost_atom_A": 1.22, "most_displaced_atom_of_the_slab": "Ru, by 0.70 Å", "adatom's_Bader_charge_e": -0.14, "adatom's_Hirshfeld_moment_muB": 0.0, "change_in_the_work_function_eV": 0.01, "atoms_around_the_adatom_A": "Ru 0.00 0.00 0.00; Ru -1.68 -1.24 -1.09; Ru 1.70 -1.18 -1.15; Ru 1.25 1.72 -1.20; Ru -1.54 1.79 -1.18; W 0.52 -0.04 -3.14; Ru 0.02 -3.36 -1.22; W -2.23 -0.03 -3.20; W -0.33 2.51 -3.25"}, "other site 2": {"energy_over_the_lowest_site_eV": -0.007, "place": "1.3 Å from a short bridge", "nearest_neighbours_A": "1 Ru at 2.41, 2 Ru at 2.43, 1 Ru at 2.61", "height_over_the_clean_slab's_outermost_atom_A": 1.49, "most_displaced_atom_of_the_slab": "Ru, by 0.19 Å", "adatom's_Bader_charge_e": -0.12, "adatom's_Hirshfeld_moment_muB": 0.0, "change_in_the_work_function_eV": -0.18, "atoms_around_the_adatom_A": "Ru 0.00 0.00 0.00; Ru 1.58 -1.13 -1.42; Ru -1.34 -1.45 -1.41; Ru 0.94 1.74 -1.41; Ru -1.75 1.26 -1.47; W 0.26 -0.18 -3.42; Ru -0.11 -3.90 -1.56"}, "other site 3": {"energy_over_the_lowest_site_eV": 0.0, "nearest_neighbours_A": "1 Ru at 2.36, 1 Ru at 2.37, 1 Ru at 2.44, 1 Ru at 2.65", "height_over_the_clean_slab's_outermost_atom_A": 1.24, "most_displaced_atom_of_the_slab": "Ru, by 1.02 Å, with its neighbours 1 Ru at 2.36, 1 Ru at 2.47, 1 W at 2.49, 1 W at 2.61, 1 Ru at 2.71, 1 Ru at 2.72 Å", "adatom's_Bader_charge_e": -0.13, "adatom's_Hirshfeld_moment_muB": 0.0, "change_in_the_work_function_eV": 0.0, "atoms_around_the_adatom_A": "Ru 0.00 0.00 0.00; Ru 0.61 1.99 -1.11; Ru 1.68 -1.19 -1.17; Ru -1.22 -1.73 -1.21; Ru -2.19 0.87 -1.20; W 0.21 -0.46 -3.16; Ru 3.18 1.12 -1.24; W -0.71 2.13 -3.22; W -2.48 -0.51 -3.27"}}, "in_the_other_searches": {"r²SCAN+rVV10": {"lowest site": {"nearest_neighbours_A": "2 Ru at 2.37, 1 Ru at 2.46, 1 Ru at 2.65", "size_of_the_adatom's_moment_muB": 1.0}, "saddle of the easiest hop": {"nearest_neighbours_A": "1 Ru at 2.34, 1 Ru at 2.36, 1 Ru at 2.52, 1 W at 2.64, 1 Ru at 2.66", "size_of_the_adatom's_moment_muB": 0.0}}, "RPBE": {"lowest site": {"nearest_neighbours_A": "1 Ru at 2.44, 2 Ru at 2.47, 1 Ru at 2.66", "size_of_the_adatom's_moment_muB": 0.0}, "saddle of the easiest hop": {"nearest_neighbours_A": "1 Ru at 2.39, 1 Ru at 2.42, 1 W at 2.51, 1 Ru at 2.61, 1 W at 2.80, 1 W at 2.97", "size_of_the_adatom's_moment_muB": 0.0}}}, "clean_surface": {"work_function_eV": {"PBEsol": 4.49, "r²SCAN+rVV10": 4.58, "RPBE": 4.2}, "top_layer's_d_band_centre_from_the_Fermi_level_eV": {"PBEsol": {"Ru": -1.17}}, "largest_Hirshfeld_moment_of_an_atom_muB": {"PBEsol": 0.0, "r²SCAN+rVV10": 1.06, "RPBE": 0.0}}, "free_atom": {"moment_muB": {"PBEsol": 4.0, "r²SCAN+rVV10": 4.0, "RPBE": 4.0}}, "notes_on_the_results": {"doubts": ["The search in PBEsol ended with a site or path that DFT hadn't converged and that might change a barrier.", "PBEsol converged on a lower saddle than the one given, which the search's last paths don't include, so it may have missed a lower route.", "r²SCAN+rVV10 converged on a lower saddle than the one given, which the search's last paths don't include, so it may have missed a lower route.", "In PBEsol and RPBE a path between sites that is lower than the hop leads down into a rearranged structure, on the corrected potential. It wasn't counted as a hop, so the atom may well sink or react before it hops, and no rates are given.", "The clean slab is magnetic in r²SCAN+rVV10 (up to 1.06 μB on an atom), but not in PBEsol and RPBE. That magnetism may be an error of the functional, which its values then carry.", "The clean slab takes another structure in PBEsol and RPBE than in r²SCAN+rVV10, so their values are for unlike surfaces."]}, "run_times": ["r²SCAN+rVV10 relaxation of a bulk metal in the DFT code (1 atoms): 9 s on 8 vCPUs (AMD EPYC).", "r²SCAN+rVV10 relaxation of a clean slab (64 atoms): 1,320 s on 16 vCPUs (AMD EPYC).", "PBEsol relaxation of a bulk metal in the DFT code (1 atoms): 8 s on 8 vCPUs (AMD EPYC).", "PBEsol relaxation of a clean slab, 2 runs (64 atoms): 107 to 221 s each on 16 vCPUs (AMD EPYC).", "search for sites and paths on the learned potential PET-MAD-S v1.6.0 (65 atoms): 3,241 s on 8 vCPUs (AMD EPYC).", "PBEsol single points that steer the search in the DFT code, 25 runs (65 atoms): 49 to 273 s each on 16 vCPUs (AMD EPYC, Intel Xeon).", "search for sites and paths on the learned potential PET-MAD-S v1.6.0, corrected to the DFT points so far, 70 runs (65 atoms): 331 to 4,353 s each on 16 vCPUs (AMD EPYC, Intel Xeon).", "PBEsol points that settle a minimum, and its search for lower states, in the DFT code, 18 runs (65 atoms): 216 to 1,128 s each on 16 vCPUs (AMD EPYC, Intel Xeon).", "PBEsol points that settle a saddle, and its search for lower states, in the DFT code, 15 runs (65 atoms): 193 to 793 s each on 16 vCPUs (AMD EPYC, Intel Xeon, Intel Xeon 6975P-C).", "PBEsol single point of a clean slab, with the search for lower states, in the DFT code (64 atoms): 272 s on 16 vCPUs (Intel Xeon).", "PBEsol states of a free atom in the DFT code (1 atoms): 14 s on 8 vCPUs (AMD EPYC).", "r²SCAN+rVV10 single point of a clean slab, with the search for lower states, in the DFT code (64 atoms): 518 s on 16 vCPUs (AMD EPYC).", "r²SCAN+rVV10 states of a free atom in the DFT code (1 atoms): 40 s on 8 vCPUs (AMD EPYC).", "r²SCAN+rVV10 points that settle a minimum, and its search for lower states, in the DFT code, 12 runs (65 atoms): 613 to 9,004 s each on 16 vCPUs (AMD EPYC, Intel Xeon).", "r²SCAN+rVV10 points that settle a saddle, and its search for lower states, in the DFT code, 19 runs (65 atoms): 621 to 6,064 s each on 16 vCPUs (AMD EPYC, Intel Xeon, Intel Xeon 6975P-C, Intel Xeon Platinum 8375C).", "r²SCAN+rVV10 single points that steer the search in the DFT code, 15 runs (65 atoms): 237 to 1,755 s each on 16 vCPUs (AMD EPYC, AMD EPYC 9755, Intel Xeon, Intel Xeon 6975P-C).", "r²SCAN+rVV10 single points that steer the search in the DFT code, 31 runs (65 atoms): 19 to 51 s each on one H100.", "r²SCAN+rVV10 points that settle a saddle, and its search for lower states, in the DFT code, 24 runs (65 atoms): 59 to 185 s each on one H100.", "RPBE relaxation of a bulk metal in the DFT code (1 atoms): 7 s on 8 vCPUs (AMD EPYC).", "RPBE relaxation of a clean slab, 2 runs (64 atoms): 190 to 278 s each on 16 vCPUs (AMD EPYC).", "RPBE single point of a clean slab, with the search for lower states, in the DFT code (64 atoms): 397 s on 16 vCPUs (Intel Xeon 6975P-C).", "RPBE states of a free atom in the DFT code (1 atoms): 16 s on 8 vCPUs (AMD EPYC).", "RPBE points that settle a minimum, and its search for lower states, in the DFT code, 4 runs (65 atoms): 379 to 1,799 s each on 16 vCPUs (AMD EPYC, Intel Xeon).", "RPBE points that settle a saddle, and its search for lower states, in the DFT code, 12 runs (65 atoms): 105 to 1,216 s each on 16 vCPUs (AMD EPYC, Intel Xeon, Intel Xeon 6975P-C).", "RPBE single points that steer the search in the DFT code, 13 runs (65 atoms): 93 to 279 s each on 16 vCPUs (AMD EPYC, AMD EPYC 9R45, Intel Xeon, Intel Xeon 6975P-C, Intel Xeon Platinum 8488C).", "search for sites and paths on the learned potential PET-MAD-S v1.6.0, corrected to the DFT points so far, 10 runs (65 atoms): 177 to 2,593 s each on 8 vCPUs (AMD EPYC, Intel Xeon).", "RPBE single points that steer the search in the DFT code, 16 runs (65 atoms): 11 to 38 s each on one H100.", "RPBE points that settle a saddle, and its search for lower states, in the DFT code, 18 runs (65 atoms): 35 to 87 s each on one H100.", "PBEsol points that settle a saddle, and its search for lower states, in the DFT code, 21 runs (65 atoms): 34 to 83 s each on one H100.", "PBEsol points that settle a minimum, and its search for lower states, in the DFT code, 14 runs (65 atoms): 37 to 62 s each on one H100.", "PBEsol single points that steer the search in the DFT code, 10 runs (65 atoms): 9 to 20 s each on one H100.", "r²SCAN+rVV10 points that settle a minimum, and its search for lower states, in the DFT code, 18 runs (65 atoms): 45 to 207 s each on one H100.", "RPBE points that settle a minimum, and its search for lower states, in the DFT code, 11 runs (65 atoms): 37 to 112 s each on one H100.", "PBEsol relaxation of a clean slab (64 atoms): 18 s on one H100.", "PBEsol single point of a clean slab, with the search for lower states, in the DFT code (64 atoms): 18 s on one H100.", "r²SCAN+rVV10 relaxation of a clean slab (64 atoms): 27 s on one H100.", "r²SCAN+rVV10 single point of a clean slab, with the search for lower states, in the DFT code (64 atoms): 30 s on one H100.", "RPBE relaxation of a clean slab (64 atoms): 14 s on one H100.", "RPBE single point of a clean slab, with the search for lower states, in the DFT code (64 atoms): 26 s on one H100."]}